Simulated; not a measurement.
{"formula": "YSc5In3", "space_group": "P6_3/mcm", "property": "electric field gradients and quadrupole couplings", "method": {"name": "r²SCAN", "program": "dft", "known_error": "In our tests on 74 crystals, none a known magnet or with a U, 83 quadrupole couplings lay typically 10% from the measured ones, but small ones can be far off, and in four salts with nearly degenerate d orbitals Fe's Mössbauer splittings were mostly 1.6 to 3 times too large."}, "notes": ["The gradients are for atoms at rest. Vzz is the tensor's principal value of largest size. A coupling is the size of eQVzz/h, for the isotope's tabulated quadrupole moment Q (Stone, IAEA, INDC(NDS)-0833, 2021). A site's number counts its element's sites in the structure's order.", "Spin–orbit coupling is left out, which can move the gradients at and beside In. In our tests it moved some heavy elements' by next to nothing, and Bi's in Bi₂Se₃ by over half.", "The gradients are those of the magnetic state, whose order, uneven filling of the orbitals or slight distortion can give a site a gradient or an asymmetry that the structure's symmetry forbids. Where it makes a site's atoms differ, the largest is given. An NQR line leaves out the hyperfine field of that order, which would split it."], "caution": "Some of these results are doubtful; see the notes after them.", "structure": {"cell": {"a": 8.806, "c": 6.422}, "sites": [["Y", "2b", 0, 0, 0], ["Sc", "4d", "1/3", "2/3", 0], ["Sc", "6g", 0.3389, 0, 0.25], ["In", "6g", 0.6662, 0, 0.25]], "relaxed_in": "r²SCAN", "starting_structure": "a calculated one from the Alexandria database"}, "values": {"sites": {"Y": {"Vzz_1e21_V_per_m2": 0.26, "asymmetry": 0.0}, "Sc1": {"Vzz_1e21_V_per_m2": -1.59, "asymmetry": 0.0, "isotope": "45Sc", "quadrupole_coupling_size_MHz": 8.45, "highest_NQR_line_MHz": 1.81}, "Sc2": {"Vzz_1e21_V_per_m2": 1.64, "asymmetry": 0.6, "isotope": "45Sc", "quadrupole_coupling_size_MHz": 8.72, "highest_NQR_line_MHz": 1.8}, "In": {"Vzz_1e21_V_per_m2": -4.05, "asymmetry": 0.96, "Vzz_axis": "at right angles to c (towards a neighbouring Sc)", "isotope": "115In", "quadrupole_coupling_size_MHz": 75.5, "highest_NQR_line_MHz": 11.6}}}, "ground_state": {"method": "r²SCAN", "program": "dft", "energy_above_hull_meV_per_atom": 19, "magnetic_order": "ferromagnetic"}, "notes_on_the_results": {"notes": ["By Löwdin's projections, In's p orbital along the axis of Vzz holds 1.01 electrons, and the two across it 0.98 each on average. These counts move charge from anions to cations, so they compare only between sites with like neighbours, and to about 0.03 electron. In our tests an imbalance of under 0.2 electron followed the gradient poorly.", "At Y, Sc1 and Sc2, a coarser mesh of k-points may change the gradient by up to a quarter, or by 0.04 × 10²¹ V/m² where it is small.", "Where the asymmetry is near 1, Vzz's sign and axis say little.", "The remaining notes are on the crystal's structure and ground state.", "DFT often gives a metal weak moments that the real one lacks, so this one's may not be real."]}, "run_times": {"this_property": ["r²SCAN single point with electric field gradients, 2 runs (18 atoms, spin-polarised): 39 s (288 k-points) and 78 s (640 k-points) on 16 vCPUs (AMD EPYC).", "r²SCAN single point (18 atoms, 288 k-points, spin-polarised): 68 s on 16 vCPUs (AMD EPYC).", "Together these used 49 vCPU-minutes."]}}